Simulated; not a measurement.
{"formula": "AlTa2O6", "space_group": "P4_2/mnm", "property": "surface energy and band edges", "of": {"face": "(0 0 1)", "termination": "half a plane of AlO2, with TaO2 at 1.44 Å beneath it as cut"}, "method": {"name": "r²SCAN on a slab, with HSE06 for the band edges that are marked so", "program": "dft", "known_error": "Magnets with a gap are untested, and on ten faces of other crystals ionisation energies were on average 0.8 eV too low in r²SCAN and 0.4 eV off in HSE06, and up to 1.7 and 1.1 too low."}, "notes": ["The slab was started in the crystal's magnetic order, and no other was tried at the face.", "The band edges are the crystal's own, and leave out the face's states in the gap.", "The cut leaves half of one plane on each side, and a face that ends in a whole plane can have very different values.", "The cut breaks 9.3 Al–O (1.92 Å) and 9.3 Ta–O (2.01 Å) bonds per nm², for the two new faces together.", "The slab's atoms weren't shaken in DFT, so any distortion that orders the orbitals at the face may have been missed. In our tests with a U on six faces whose ions have a choice of orbitals, shaking lowered two surface energies, by 12 and 23%.", "The slab is bare and stoichiometric. A learned potential (PET-OMat) chose its cut and starting positions, from which r²SCAN relaxed it, with its middle held. A reconstruction may have been missed.", "The values leave out spin–orbit coupling.", "The remaining notes are on the crystal's structure and ground state.", "r²SCAN can choose the wrong magnetic order, or give one to a crystal that really has none."], "caution": "The crystal's structure or ground state is in some doubt; see the notes after the results.", "values": {"surface_energy_J_per_m2": 1.63, "ionisation_energy_eV": 3.66, "electron_affinity_eV": 2.94, "ionisation_energy_hse06_eV": 3.93, "electron_affinity_hse06_eV": 2.46, "gap_at_face_eV": 0.51, "empty_surface_states_below_conduction_bottom_eV": 0.21, "tensile_surface_stress_averaged_over_directions_N_per_m": -0.4, "outer_atoms_move_out_from_slab_middle_A": {"Al": -0.35, "O": 0.0}}, "structure": {"cell": {"a": 4.632, "c": 8.98}, "sites": [["Al", "2a", 0, 0, 0], ["Ta", "4e", 0, 0, 0.3392], ["O", "4f", 0.2859, 0.2859, 0], ["O", "8j", 0.3053, 0.3053, 0.3398]], "relaxed_in": "r²SCAN", "starting_structure": "a calculated one from the Alexandria database", "slab": {"atoms": 108, "thickness_A": 26.9, "surface_cell": {"a": 6.55, "b": 6.55, "gamma": 90.0}}}, "ground_state": {"method": "r²SCAN", "program": "dft", "energy_above_hull_meV_per_atom": 34, "magnetic_order": "antiferromagnetic"}, "notes_on_the_results": {"notes": ["Another cut of this face gives 1.86 J/m².", "The remaining notes are on the crystal's structure and ground state.", "Where a spin is spread over several atoms, as here, the gap in r²SCAN was typically about half of HSE06's in our tests."]}, "run_times": {"this_property": ["The learned potential PET-OMat, first guess at the structure, which DFT may not use (18 atoms): 8 s on 4 vCPUs (Intel Xeon).", "The learned potential PET-OMat, screening and relaxations of candidate slabs, 4 runs: from 79 s (at most 96 atoms, 1 face) to 4.5 min (at most 96 atoms, 11 faces) on 16 vCPUs, summing to 12 min.", "r²SCAN relaxation in a fixed cell (72 atoms, 12 k-points, spin-polarised, cell with vacuum, 8 steps): 77 s on 16 vCPUs (AMD EPYC).", "r²SCAN single point, 6 runs: from 16 s (18 atoms, 196 k-points) to 2.2 min (72 atoms, 20 k-points, spin-polarised, cell with vacuum) on 4 vCPUs, summing to 4.7 min.", "r²SCAN relaxation in a fixed cell, 8 runs (spin-polarised, cell with vacuum): from 40 s (36 atoms, 25 k-points, 8 steps) to 6.7 min (90 atoms, 15 k-points, 7 steps) on 16 vCPUs, summing to 16 min.", "r²SCAN single point (108 atoms, 20 k-points, spin-polarised, cell with vacuum): 7 s on one H100 GPU.", "r²SCAN single point, 2 runs (cell with vacuum): 25 s (36 atoms, 16 k-points) and 79 s (72 atoms, 6 k-points, spin-polarised) on 4 vCPUs (Intel Xeon).", "r²SCAN single point, 8 runs (cell with vacuum): from 13 s (72 atoms, 9 k-points, spin-polarised) to 2.8 min (90 atoms, 28 k-points, spin-polarised) on 16 vCPUs, summing to 9.3 min.", "r²SCAN single point with band energies, 4 runs (spin-polarised, cell with vacuum): from 85 s (108 atoms, 20 k-points, bands at 16 k-points) to 8.6 min (90 atoms, 28 k-points, bands at 22 k-points) on 16 vCPUs, summing to 16 min.", "r²SCAN single point with band energies, 2 runs (18 atoms, bands at 1 k-point, spin-polarised): 13 s (128 k-points) and 29 s (75 k-points) on 4 vCPUs (AMD EPYC).", "HSE06 single point with band energies (18 atoms, 75 k-points, bands at 4 k-points, spin-polarised): 61 s on 16 vCPUs (Intel Xeon).", "HSE06 single point, 4 runs (cell with vacuum): from 68 s (36 atoms, 16 k-points) to 6.9 min (72 atoms, 9 k-points, spin-polarised) on 16 vCPUs, summing to 17 min.", "Together these used 20 vCPU-hours and 7 s of an H100.", "These runs were for 4 cuts of its faces together."]}}